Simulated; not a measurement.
{"formula": "Rb2PbCd2Se4", "space_group": "C2/m", "property": "band gap", "method": {"name": "HSE06, without phonons or spin–orbit coupling, but for the values that name the coupling", "program": "dft", "known_error": "In our tests on 150 semiconductors to which it gave 1 to 4 eV, HSE06 missed the measured gap by 0.3 eV on average, and was up to about 1 eV too narrow in ionic ones."}, "notes": ["HSE06's band edges were sought on its k-mesh, at points where the ground state's bands lie at or near their edges, and where its own levels pointed to a narrower gap. So a place that symmetry doesn't fix is usually taken from those bands, and is only rough.", "The change that spin–orbit coupling makes to the gap is from HSE06 made self-consistent with it.", "Coordinates of k are in the reciprocal axes of the conventional cell."], "structure": {"cell": {"a": 16.447, "b": 4.371, "c": 8.15, "beta": 109.4}, "sites": [["Rb", "4i", 0.1252, 0, 0.543], ["Pb", "2a", 0, 0, 0], ["Cd", "4i", 0.3305, 0, 0.0188], ["Se", "4i", 0.208, 0, 0.1873], ["Se", "4i", 0.4816, 0, 0.2511]], "relaxed_in": "r²SCAN+rVV10", "starting_structure": "a calculated one from the Alexandria database"}, "values": {"band_gap_eV": 2.0, "gap_type": "indirect", "valence_top_at": "near k = (0.97, 0.18, −0.5)", "conduction_bottom_at": "Γ", "least_direct_gap_eV": 2.61, "least_direct_gap_at": "zone-boundary point k = (0, 0, 0.5)", "band_gap_with_spin_orbit_eV": 1.98, "least_direct_gap_with_spin_orbit_eV": 2.28}, "ground_state": {"method": "r²SCAN+rVV10", "program": "dft", "energy_above_hull_meV_per_atom": 7, "band_gap_eV": 1.57, "band_gap_with_spin_orbit_eV": 1.56, "magnetic_order": "none"}, "run_times": {"this_property": ["HSE06 single point with band energies, 2 runs (9 atoms): 15 s (36 k-points, bands at 4 k-points) and 21 s (16 k-points, bands at 2 k-points) on 16 vCPUs.", "HSE06+SOC single point with band energies (9 atoms, 16 k-points, bands at 2 k-points): 1.9 min on 16 vCPUs (Intel Xeon).", "Together these used 39 vCPU-minutes."]}}